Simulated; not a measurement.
{"formula": "KIn2UBr8", "space_group": "P2/m", "property": "band gap", "method": {"name": "HSE06, without phonons or spin–orbit coupling", "program": "dft", "known_error": "We have no test on such magnets, and in our tests on four magnetic dioxides of actinides HSE06 missed the measured gap by 0.3 eV on average."}, "notes": ["Whether the gap is direct is judged in the zone of the magnetic cell, which is twice as large as the crystal's primitive cell and folds its bands.", "HSE06 with spin–orbit coupling isn't set up here for magnets.", "Spin–orbit coupling, which is left out, splits a partly filled f shell, and may change this gap markedly.", "The remaining notes are on the crystal's structure and ground state.", "A partly filled 5f shell has several states in r²SCAN, and a calculation can end in one that is up to 0.1 eV per atom above the lowest, with another gap and another ranking of the magnetic orders.", "The ground state's moments on uranium are the spins alone, without the orbital moments that spin–orbit coupling brings. The real moments on uranium, and their order, may be quite different, or they may vanish.", "r²SCAN puts the filled 5f levels of uranium too high and the empty ones too low, so the real gap may be much wider than r²SCAN's, as it was by 1.5 to 2 eV in our tests of three dioxides.", "r²SCAN+rVV10 can choose the wrong magnetic order, or give one to a crystal that really has none."], "caution": "Some of these results are doubtful; see the notes after them.", "values": {"band_gap_eV": 0.34, "gap_type": "indirect", "least_direct_gap_eV": 0.38, "band_gap_with_spin_orbit_eV": null}, "structure": {"cell": {"a": 6.655, "b": 9.094, "c": 7.17, "beta": 89.48}, "sites": [["K", "1a", 0, 0, 0], ["In", "2l", 0.5, 0.242, 0.5], ["U", "1b", 0, 0.5, 0], ["Br", "2m", 0.2737, 0, 0.3657], ["Br", "2n", 0.22, 0.5, 0.3253], ["Br", "4o", 0.2539, 0.2795, 0.8572]], "relaxed_in": "r²SCAN+rVV10", "starting_structure": "a calculated one from the Alexandria database"}, "ground_state": {"method": "r²SCAN+rVV10", "program": "dft", "energy_above_hull_meV_per_atom": 136, "band_gap_eV": 0.1, "magnetic_order": "antiferromagnetic"}, "notes_on_the_results": {"notes": ["HSE06's state is the lower of two that were found with the d or f orbitals filled differently, by 4 meV per atom.", "The remaining notes are on the crystal's structure and ground state.", "The crystal's strongest bonds, judged by their lengths, formed layers before its relaxation, and now form a three-dimensional network."]}, "run_times": {"this_property": ["HSE06 single point with band energies, 4 runs (24 atoms, 12 k-points, spin-polarised): from 23 min (bands at 8 k-points) to 52 min (bands at 6 k-points) on 32 vCPUs (Intel Xeon), summing to 2.2 h.", "PBEsol+U single point, 2 runs (24 atoms, 6 k-points, spin-polarised): 22 to 78 s each on 4 vCPUs (Intel Xeon).", "PBEsol+U search for the lowest filling of the orbitals (24 atoms, 6 k-points, spin-polarised, light settings): 6.3 min on 4 vCPUs (Intel Xeon).", "Together these used 70 vCPU-hours."]}}